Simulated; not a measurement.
{"title": "On bare wurtzite ZnO(10-10), NbCl₅ hands one Cl to one Zn atom, while the rest of it bonds to an O atom", "sort": "barrier of a ligand's transfer to an oxide", "process": "A model of a step in thermal atomic layer etching. Materials and reagents are varied systematically, so this pair needn't be a known or workable etch.", "equation": "O* + NbCl₅ → O–NbCl₄* + Cl*", "notation": "A star marks what is bound to the surface. Each gas is the one written molecule, though some would condense or form dimers, as those of Al and Ga do strongly.", "surface": "bare wurtzite ZnO(10-10). The reacting atom is one of the top Zn atoms, chosen for its low coordination. It starts with 3 O as neighbours. Only paths that hand the ligand to that atom were searched.", "series": [{"series": "On oxides, NbCl₅ hands one Cl to a metal atom, while the rest of it bonds to an O atom", "what_changes": "the surface", "here": "bare wurtzite ZnO(10-10)"}, {"series": "On bare wurtzite ZnO(10-10), a reagent hands one Cl to one Zn atom, while the rest of it bonds to an O atom", "what_changes": "the reagent", "here": "NbCl₅"}], "method": {"slab": "The slab was cut from the bulk crystal, with 4 bilayers, of which the lowest 2 are held. Its back is bare and relaxed. For this record DFT relaxed all but the 64 held atoms of the slab's 128 (Zn₆₄O₆₄), in a periodic cell of 12.23 by 12.23 Å at 116° (1.34 nm²) that is 27.5 Å high.", "dft": "Plane-wave PAW DFT, with a cutoff of 540 eV (around which the plane waves fade out), the Γ point alone, Gaussian smearing of 0.02 eV and a dipole correction. Each gas is one molecule in a box, at the same cutoff. Structures were converged on r²SCAN+rVV10's own forces, to 0.03 eV/Å unless a doubt says otherwise, by our optimiser, in which a learned potential only chooses the next point. Each energy is then a single point with a search for lower electronic states, magnetic ones included. The values in HSE06-D3(BJ), rev-vdW-DF2, RPBE and ωB97M-V are such single points on r²SCAN+rVV10's structures, and not those methods' own minima or saddles. RPBE has no dispersion term, so can put a state that dispersion binds, as it does a large adsorbed molecule, far too high.", "search": "Paths were searched with the potential PET-MAD (PET-MAD-S 1.6, learned from r²SCAN without spin), with D3(BJ) added. From 40 choices of reacting atoms it relaxed 234 poses with the bonds half made, tried to climb from 28 of them to saddles, and drove the bonds from 20 other starts, and found 26 paths, repeats included. The choices were of these sorts: Nb goes to a bridging O of the same Zn atom; Nb goes to a bridging O that isn't bonded to that Zn atom. 3 of the lowest paths were then tried in DFT. The record gives one that runs downhill from the gas if there is one, and otherwise the lowest, preferring those without side reactions. Each saddle has a negative curvature in DFT, and was followed down on both sides. A lower path, or another reaction altogether, may exist. Any barrier between the gas and the path's start wasn't searched for in DFT.", "zero_point_terms": "They are harmonic, from the vibrations of 14 atoms at and around the reacting bonds, with all the others held.", "warnings": "The optimiser's points go through the program's interface for dynamics, which can warn of a trajectory's energy whenever the search jumps to an unrelated structure. A real change of electronic state at a given structure shows against its single point, and is then listed as a doubt."}, "known_errors": ["This sort of step hasn't been checked against measurements on surfaces.", "A search with twice the effort and another seed led DFT to a highest saddle or a product over 0.1 eV lower in 8 of 28 repeated cases (by up to 1.19 eV), and to another sort of outcome in 3. On bare oxides alone, it found a lower one in 4 of 7. A finer k-mesh changed 14 cases' energies by 0.003 eV on average (0.4% of their mean size), and by at most 0.01.", "Molecules and crystals passed our check of the changes between like cases, against measured or tabulated enthalpies, which include the vibrations that these energies lack. r²SCAN+rVV10's mean errors, with their shares of the enthalpies' mean size, were 0.17 eV (5%) for 19 sublimations of halides, 0.10 eV (9%) for 13 gaseous dimers and adducts, 0.31 eV (33%) for 9 gas reactions that each exchange two to four F for Cl (half of it from InF₃ alone) and 0.33 eV (35%) for 4 reactions that form gaseous acetylacetonates. In the first two groups its values mostly lie above the enthalpies. On r²SCAN+rVV10's structures the four shares were 4, 8, 50 and 52% in HSE06-D3(BJ); 11, 10, 39 and 46% in rev-vdW-DF2; 43, 42, 41 and 53% in RPBE; 4, 5, 35 and 24% in ωB97M-V.", "Energies are electronic ones, extrapolated to no smearing, with no zero-point, thermal or entropy terms and no spin–orbit coupling. They hold for this slab and coverage, and the slab's size wasn't varied for this case.", "Products in which the halogen has also taken the site of one of the surface's O weren't sought, so the series leave out the few that turned up. "], "reacting_bonds": {"site_and_mechanism": "Nb goes to a bridging O that isn't bonded to that Zn atom", "bonds_to_form": ["Cl134–Zn115", "Nb129–O128"], "bonds_to_break": ["Nb129–Cl134"]}, "outcome": "One saddle was found on the path.", "values": [{"quantity": "barrier", "definition": "The energy of the saddle less that of the path's start.", "eV": {"r²SCAN+rVV10": 0.19, "HSE06-D3(BJ)": 0.18, "rev-vdW-DF2": 0.2, "RPBE": 0.08, "ωB97M-V": 0.16}, "agreement": "The slab's 4 methods with dispersion span 0.04 eV, or 21% of r²SCAN+rVV10's value.", "zero_point_term_to_add_eV": {"r²SCAN+rVV10": -0.01}}, {"quantity": "saddle's energy from the gas", "definition": "The energy of the saddle less that of the reactants apart. It's negative where the saddle lies below the gas's level.", "eV": {"r²SCAN+rVV10": -3.72, "HSE06-D3(BJ)": -3.95, "rev-vdW-DF2": -3.14, "RPBE": -1.68, "ωB97M-V": -3.97}, "agreement": "The slab's 4 methods with dispersion agree on the sign, and span 0.83 eV, or 22% of r²SCAN+rVV10's value. RPBE, without dispersion, has the same sign as r²SCAN+rVV10.", "zero_point_term_to_add_eV": {"r²SCAN+rVV10": 0.02}}, {"quantity": "reverse barrier", "definition": "The energy of the saddle less that of the path's end.", "eV": {"r²SCAN+rVV10": 0.35, "HSE06-D3(BJ)": 0.41, "rev-vdW-DF2": 0.37, "RPBE": 0.58, "ωB97M-V": 0.41}, "agreement": "The slab's 4 methods with dispersion span 0.06 eV, or 17% of r²SCAN+rVV10's value.", "zero_point_term_to_add_eV": {"r²SCAN+rVV10": 0.0}}, {"quantity": "adsorption energy", "definition": "The energy of the path's start less that of the reactants apart. It's negative where the gas binds. That state is a chemically bound adduct, with Nb129–O128 formed. Only places near the reacting sites were searched.", "eV": {"r²SCAN+rVV10": -3.91, "HSE06-D3(BJ)": -4.13, "rev-vdW-DF2": -3.33, "RPBE": -1.76, "ωB97M-V": -4.13}, "agreement": "The slab's 4 methods with dispersion agree on the sign, and span 0.80 eV, or 20% of r²SCAN+rVV10's value. RPBE, without dispersion, has the same sign as r²SCAN+rVV10.", "zero_point_term_to_add_eV": {"r²SCAN+rVV10": 0.03}}, {"quantity": "reaction energy", "definition": "The energy of the path's end less that of the reactants apart. It's negative where the step releases energy. The product is the minimum in which this path ends, and may not be the lowest.", "eV": {"r²SCAN+rVV10": -4.06, "HSE06-D3(BJ)": -4.35, "rev-vdW-DF2": -3.51, "RPBE": -2.26, "ωB97M-V": -4.38}, "agreement": "The slab's 4 methods with dispersion agree on the sign, and span 0.87 eV, or 21% of r²SCAN+rVV10's value. RPBE, without dispersion, has the same sign as r²SCAN+rVV10.", "zero_point_term_to_add_eV": {"r²SCAN+rVV10": 0.02}}, {"quantity": "reaction energy to the lowest product found", "definition": "The same equation's energy, to the lowest product of a separate search over sites and conformers, which a learned potential proposed and DFT relaxed. No path to that product was calculated. This case's series take this value. Its route or site: Nb goes to a bridging O of the same Zn atom. In it Zn115 is bonded to O110, O107, O123 and Cl130; O123 is bonded to Nb129, Zn102 and Zn115; Nb129 is bonded to O123, O126, Cl133, Cl131, Cl132 and Cl134; Cl130 is bonded to Zn115 and Zn116.", "eV": {"r²SCAN+rVV10": -4.13, "HSE06-D3(BJ)": -4.36, "rev-vdW-DF2": -3.6, "RPBE": -2.23, "ωB97M-V": -4.36}, "agreement": "The slab's 4 methods with dispersion agree on the sign, and span 0.76 eV, or 18% of r²SCAN+rVV10's value. RPBE, without dispersion, has the same sign as r²SCAN+rVV10."}], "rate_constants": {"about": "log₁₀ of rates in s⁻¹ over one saddle at one site, by harmonic transition-state theory. Each takes its method's energies, and r²SCAN+rVV10's quantum vibrations of the atoms that the zero-point terms cover, with those under 50 cm⁻¹ raised to that. The spread is that of the methods with dispersion. It isn't the whole error, since tunnelling, other paths, anharmonic motion and the other atoms' entropy are left out. None is given where a barrier is too low for the theory, or from a molecule that the method binds by under 3kT. They haven't been checked against measurements, and aren't rates of growth or etching.", "tables": [{"of": "From the path's start over the saddle. The molecule can desorb instead, so this doesn't rank gases by how readily they react.", "rates": [{"celsius": 150, "log10_per_second": {"r²SCAN+rVV10": 10.6, "HSE06-D3(BJ)": 10.7, "rev-vdW-DF2": 10.5, "RPBE": 11.9, "ωB97M-V": 10.9}, "spread_in_decades": 0.4}, {"celsius": 250, "log10_per_second": {"r²SCAN+rVV10": 11.0, "HSE06-D3(BJ)": 11.1, "rev-vdW-DF2": 11.0, "RPBE": 12.1, "ωB97M-V": 11.3}, "spread_in_decades": 0.3}, {"celsius": 350, "log10_per_second": {"r²SCAN+rVV10": 11.3, "HSE06-D3(BJ)": 11.4, "rev-vdW-DF2": 11.3, "RPBE": null, "ωB97M-V": 11.6}, "spread_in_decades": 0.3}]}, {"of": "Backwards from the path's end over the saddle.", "rates": [{"celsius": 150, "log10_per_second": {"r²SCAN+rVV10": 7.9, "HSE06-D3(BJ)": 7.1, "rev-vdW-DF2": 7.6, "RPBE": 5.1, "ωB97M-V": 7.1}, "spread_in_decades": 0.8}, {"celsius": 250, "log10_per_second": {"r²SCAN+rVV10": 8.6, "HSE06-D3(BJ)": 8.0, "rev-vdW-DF2": 8.4, "RPBE": 6.4, "ωB97M-V": 8.1}, "spread_in_decades": 0.6}, {"celsius": 350, "log10_per_second": {"r²SCAN+rVV10": 9.2, "HSE06-D3(BJ)": 8.7, "rev-vdW-DF2": 9.0, "RPBE": 7.3, "ωB97M-V": 8.7}, "spread_in_decades": 0.5}]}]}, "notes": ["The bond Nb129–O128 is already made at the path's start, so the reagent is chemically bound there, and any barrier to that bond's forming is unknown."], "states": {"about": "All of these are r²SCAN+rVV10's, unless a key names another method. An atom's number is its place in the cell, and a bonded neighbour is any atom within about 1.3 times the sum of the covalent radii, which at a saddle can be a mere contact. Energies count from the surface before the step, with any arriving gas far away. An imaginary wavenumber is from DFT's curvature along a direction that the optimiser's model gave, so its size is a lower limit. A slab's gap and edges are those of the whole thin slab at its k-points, surface states and underside included, so they aren't the material's own. Where a molecule has no bound empty level, its LUMO is a state of its box. The dipole is the whole cell's, and is positive where its positive end is on top.", "in_order": [{"state": "the surface before the step", "is": "a minimum", "bonded_neighbours_Å": {"Zn115": "O123 1.84, O107 1.91, O110 1.91", "O128": "Zn120 1.84, Zn103 1.91, Zn104 1.91"}, "bader_charges_e": {"Zn115": 1.25, "O128": -1.24}, "gap_eV": {"r²SCAN+rVV10": 1.26, "HSE06-D3(BJ)": 2.55}, "band_edges_from_the_vacuum_eV": {"r²SCAN+rVV10": {"highest_filled": -5.9, "lowest_empty": -4.64}, "HSE06-D3(BJ)": {"highest_filled": -6.71, "lowest_empty": -4.16}}, "dipole_e_Å": -0.02}, {"state": "the arriving gas", "is": "a molecule of NbCl₅", "lengths_Å": {"Nb129–Cl134": 2.27}, "bonded_neighbours_Å": {"Nb129": "Cl133 2.27, Cl132 2.27, Cl134 2.27, Cl131 2.32, Cl130 2.32", "Cl134": "Nb129 2.27"}, "bader_charges_e": {"Nb129": 2.41, "Cl134": -0.47}, "homo_lumo_gap_eV": {"r²SCAN+rVV10": 3.18, "HSE06-D3(BJ)": 4.05}}, {"state": "the path's start", "is": "a minimum", "energy_eV": -3.91, "lengths_Å": {"Cl134–Zn115": 2.28, "Nb129–O128": 1.88, "Nb129–Cl134": 2.6}, "bonded_neighbours_Å": {"Zn115": "O123 1.87, O110 2.00, O107 2.01, Cl134 2.28", "O128": "Nb129 1.88, Zn104 2.02, Zn103 2.07", "Nb129": "O128 1.88, O121 2.03, Cl133 2.35, Cl130 2.57, Cl134 2.60, Cl132 2.60, Cl131 2.68", "Cl134": "Zn115 2.28, Nb129 2.60"}, "bader_charges_e": {"Zn115": 1.26, "O128": -1.13, "Nb129": 2.55, "Cl134": -0.58, "sum over the atoms from the gas": -0.25}, "gap_eV": {"r²SCAN+rVV10": 1.32, "HSE06-D3(BJ)": 2.61}, "dipole_e_Å": -0.67, "other_bonds_since_the_reactants": "Zn113–Cl132, Zn116–Cl130, Zn120–O125, Zn120–Cl131 and O121–Nb129 formed, and Zn120–O128 parted"}, {"state": "the saddle", "is": "a saddle", "energy_eV": -3.72, "lengths_Å": {"Cl134–Zn115": 2.22, "Nb129–O128": 1.84, "Nb129–Cl134": 3.33}, "angles_deg": {"Nb129–Cl134–Zn115": 89, "Cl134–Nb129–O128": 64}, "imaginary_wavenumber_per_cm": 84, "bonded_neighbours_Å": {"Zn115": "O123 1.88, O107 2.04, O110 2.05, Cl134 2.22", "O128": "Nb129 1.84, Zn104 2.04, Zn103 2.13", "Nb129": "O128 1.84, O121 2.01, Cl133 2.32, Cl130 2.50, Cl132 2.53, Cl131 2.65", "Cl134": "Zn115 2.22"}, "bader_charges_e": {"Zn115": 1.26, "O128": -1.11, "Nb129": 2.56, "Cl134": -0.64, "sum over the atoms from the gas": -0.28}, "gap_eV": {"r²SCAN+rVV10": 1.32, "HSE06-D3(BJ)": 2.61}, "dipole_e_Å": -0.63, "other_bonds_since_the_reactants": "Zn113–Cl132, Zn116–Cl130, Zn120–O125, Zn120–Cl131 and O121–Nb129 formed, and Zn120–O128 parted"}, {"state": "the path's end", "is": "a minimum", "energy_eV": -4.06, "lengths_Å": {"Cl134–Zn115": 2.38, "Nb129–O128": 1.79, "Nb129–Cl134": 4.4}, "bonded_neighbours_Å": {"Zn115": "O123 1.88, O110 2.00, O107 2.03, Cl134 2.38", "O128": "Nb129 1.79, Zn104 2.08", "Nb129": "O128 1.79, O121 1.99, Cl133 2.32, Cl130 2.51, Cl132 2.55, Cl131 2.62", "Cl134": "Zn118 2.34, Zn115 2.38"}, "bader_charges_e": {"Zn115": 1.28, "O128": -1.05, "Nb129": 2.56, "Cl134": -0.61, "sum over the atoms from the gas": -0.31}, "gap_eV": {"r²SCAN+rVV10": 1.32, "HSE06-D3(BJ)": 2.61}, "dipole_e_Å": -0.55, "other_bonds_since_the_reactants": "Zn113–Cl132, Zn116–Cl130, Zn118–Cl134, Zn120–O125, Zn120–Cl131 and O121–Nb129 formed, and Zn103–O128 and Zn120–O128 parted"}]}, "structures": {"about": "Positions in Å of the reacting groups and the atoms that hold them, with the vacuum along +z. The minima and saddles are r²SCAN+rVV10's. The slab is periodic in its plane, so two bonded atoms may be printed a cell apart.", "the path's start": "Zn103 -7.13 8.34 14.58; Zn104 -5.27 10.90 14.05; O107 -3.68 9.90 14.32; O110 -5.48 7.29 14.37; Zn113 -6.86 13.73 15.23; Zn115 -3.98 8.19 15.33; Zn116 -2.33 10.90 15.37; Zn118 -5.69 5.51 14.98; Zn120 -9.25 11.43 15.42; O121 -5.26 12.42 15.35; O123 -2.40 7.19 15.28; O128 -6.56 10.14 15.42; Nb129 -5.88 11.18 16.83; Cl130 -3.38 11.59 17.29; Cl131 -8.47 10.79 17.40; Cl132 -6.77 13.54 17.47; Cl133 -5.89 11.07 19.18; Cl134 -4.96 8.79 17.31", "the saddle": "Zn103 -7.09 8.28 14.61; Zn104 -5.26 10.90 14.10; O107 -3.72 9.84 14.33; O110 -5.47 7.26 14.30; Zn113 -6.90 13.78 15.23; Zn115 -4.01 8.14 15.43; Zn116 -2.35 10.86 15.31; Zn118 -5.67 5.53 15.08; Zn120 -9.32 11.46 15.41; O121 -5.28 12.47 15.39; O123 -2.39 7.20 15.26; O128 -6.50 10.11 15.51; Nb129 -6.00 11.28 16.84; Cl130 -3.54 11.16 17.27; Cl131 -8.55 10.84 17.38; Cl132 -6.86 13.57 17.50; Cl133 -5.96 10.90 19.13; Cl134 -5.21 8.07 17.30", "the path's end": "Zn103 -7.14 8.05 14.44; Zn104 -5.30 10.90 14.17; O107 -3.75 9.83 14.37; O110 -5.46 7.22 14.22; Zn113 -6.99 13.88 15.28; Zn115 -4.09 8.10 15.38; Zn116 -2.35 10.87 15.30; Zn118 -5.60 5.58 15.40; Zn120 -9.35 11.51 15.41; O121 -5.30 12.54 15.38; O123 -2.42 7.23 15.29; O128 -6.29 10.09 15.81; Nb129 -5.97 11.46 16.91; Cl130 -3.50 11.24 17.28; Cl131 -8.52 11.12 17.41; Cl132 -6.74 13.80 17.55; Cl133 -5.87 10.78 19.12; Cl134 -5.34 7.11 17.14"}, "run_times": ["search for a molecule's low forms with the learned potential OrbMol-v2 (6 atoms): 24 s on 8 vCPUs (AMD EPYC).", "search for the step's paths with the learned potential PET-MAD and D3(BJ) (134 atoms): 3,526 s on 16 vCPUs (AMD EPYC).", "r²SCAN+rVV10 relaxation, with the learned potential PET-MAD choosing the steps, 7 runs (128 to 134 atoms): 51 to 163 s each on 16 vCPUs (AMD EPYC, Intel Xeon).", "r²SCAN+rVV10 single point, with a search for lower electronic states, 10 runs (128 to 134 atoms): 78 to 289 s each on 16 vCPUs (AMD EPYC, Intel Xeon).", "r²SCAN+rVV10 relaxation of a molecule in the DFT code, with the learned potential PET-MAD choosing the steps (6 atoms): 31 s on 8 vCPUs (AMD EPYC).", "r²SCAN+rVV10 single point of a molecule in the DFT code, with a search for lower electronic states (6 atoms): 42 s on 8 vCPUs (AMD EPYC).", "r²SCAN+rVV10 search for saddles and their ends in the DFT code, with the learned potential PET-MAD choosing the steps (134 atoms): 750 s on 16 vCPUs (Intel Xeon).", "search for the lowest product with the learned potential PET-MAD and D3(BJ) (134 atoms): 424 s on 16 vCPUs (AMD EPYC).", "rev-vdW-DF2 single point, with a search for lower electronic states, 2 runs (128 to 134 atoms): 56 to 66 s each on 16 vCPUs (AMD EPYC).", "RPBE single point, with a search for lower electronic states, 2 runs (128 to 134 atoms): 32 to 46 s each on 16 vCPUs (AMD EPYC).", "HSE06-D3(BJ) single point, with a search for lower electronic states (134 atoms): 523 s on 16 vCPUs (Intel Xeon).", "ωB97M-V single point, with a search for lower electronic states (134 atoms): 1,932 s on 16 vCPUs (Intel Xeon).", "rev-vdW-DF2 single point of a molecule in the DFT code, with a search for lower electronic states (6 atoms): 33 s on 8 vCPUs (AMD EPYC).", "RPBE single point of a molecule in the DFT code, with a search for lower electronic states (6 atoms): 17 s on 8 vCPUs (Intel Xeon).", "HSE06-D3(BJ) single point of a molecule in the DFT code, with a search for lower electronic states (6 atoms): 39 s on 8 vCPUs (AMD EPYC).", "ωB97M-V single point of a molecule in the DFT code, with a search for lower electronic states (6 atoms): 59 s on 8 vCPUs (AMD EPYC).", "HSE06-D3(BJ) single point, with a search for lower electronic states (128 atoms): 14 s on one H100.", "ωB97M-V single point, with a search for lower electronic states (128 atoms): 30 s on one H100.", "rev-vdW-DF2 single points on 3 structures in the DFT code, with a search for lower electronic states (134 atoms): 158 s on 16 vCPUs (AMD EPYC).", "RPBE single points on 3 structures in the DFT code, with a search for lower electronic states (134 atoms): 102 s on 16 vCPUs (AMD EPYC).", "HSE06-D3(BJ) single points on 3 structures in the DFT code, with a search for lower electronic states (134 atoms): 1,800 s on 16 vCPUs (Intel Xeon).", "ωB97M-V single points on 3 structures in the DFT code, with a search for lower electronic states (134 atoms): 3,071 s on 16 vCPUs (AMD EPYC).", "r²SCAN+rVV10 force constants by finite differences in the DFT code, 4 runs (128 to 134 atoms): 651 to 1,244 s each on 16 vCPUs (AMD EPYC, Intel Xeon).", "r²SCAN+rVV10 force constants by finite differences in the DFT code (6 atoms): 117 s on 8 vCPUs (AMD EPYC)."]}